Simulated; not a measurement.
{"property": "binding of a point defect to a dislocation", "host": "GaAs", "host_structure": "zinc-blende", "dislocation": "perfect 60° dislocation", "burgers_vector": "1/2⟨110⟩, 4.01 Å long", "line": "⟨110⟩", "glide_plane": "{111}", "core": "Ga core", "form": "glide set, with a 5/7 ring and a single period (rings as seen along the line)", "defect": "interstitial Zn", "series": ["Interstitials at the perfect 60° dislocation (Ga core) in GaAs, by defect", "Interstitial Zn at the dislocations of GaAs, by dislocation"], "definition": "The defect's energy in the perfect crystal less that at its best place found at the core, each over the same cell without it, so that a positive value means attraction. The defect is defined by the atoms added and removed, and may take any shape. The main value has the Fermi level at the middle of each method's own gap, and on each side the charge that HSE06 makes stable there, among those found. The cores' own bands keep their filling.", "cell": "A periodic cell of 576 atoms, 16.0 Å long along the line, has two straight dislocations of opposite sign. Each lies 20 Å from the nearest other, and the cell was strained to cancel its mean stress, except along the line. They were begun undissociated, and the cell is too small for widely split partials. The two cores are chemically unlike, and can carry opposite charges, which shifts each one's electrostatic potential. One dislocation takes the defect.", "method": "Plane-wave PAW DFT in our DFT code, at 0 K, with no vibrations or spin–orbit coupling. Every run has a cutoff of 330 eV (the middle of its fade, and below the program's default for many elements), with our DFT code's larger frozen core for As, and Gaussian smearing of 0.01 eV. r²SCAN relaxed the structures, at its own lattice. The values in HSE06 and a dielectric-dependent r²SCAN hybrid (8.6% exact exchange, which is 1/ε∞ in r²SCAN) are single points on those. Each supercell's energy follows our DFT code's search for lower electronic states, magnetic ones included. The reference is a perfect supercell of 576 atoms with the same length along the line. Forces are under 0.02 eV/Å, at the k-point (¼, ¼, ¼). Charged cells have Kumagai and Oba's correction, with r²SCAN's static permittivity (a mean of 13.7), and the two cells are aligned by the potential at the atoms farthest from the cores. A charge counts only where our own test finds its carriers bound to the defect, and not spread through the cell or along a core. A carrier that only a hybrid's own relaxation would trap is missed.", "search": "At the core the learned potential PET-MAD made 96 relaxations, from unlike hollows and other places and from random leaps. At each charge of the main search another learned potential relaxed 76 starts. In 256 more in all, the interstitial had changed places with a near atom. DFT relaxed 37 structures: the lowest of those, and at other charges its own lowest and some with a bond opened, and some for their likeness to the crystal's best. The perfect crystal was searched likewise, with 11 in DFT.", "known_errors": "This kind of calculation missed its small check against measurements. In Si, r²SCAN binds neutral O 44% and neutral B 90% more strongly than measured, and neutral Au 53% more weakly, though measurements average over sites. A weaker check of sites, mostly against images of nitride alloys, passed with 9 of 10: in eight cases in GaN, AlN and diamond (four from one experiment) r²SCAN puts the solute on the observed side of the core, as its size alone would, and in GaN it picks the dislocation that gathers more Al, but not the one that gathers more Mg. Binding energies in other hosts, and the charge levels, are unchecked. In 15 repeats, a cell with 1.8 times the atoms changed r²SCAN's binding by 0.025 eV (3%) on average, and by up to 0.08 eV (20%) for a charged dopant in GaAs. In 5, a longer line changed it by 0.016 eV (1%) on average. In 29 random cases, two searches from different seeds, one twice as wide and neither with exchanges of atoms, gave main values within 0.05 eV in 25. For a vacancy and an interstitial in SiC they differed by 0.6 and 0.7 eV (19 and 66%). In 6 cases the energy at some charge differed by over 0.1 eV, so the other charges and the levels are less sure. On 67 bindings in 14 semiconductors, r²SCAN in VASP differed by 0.024 eV (2%) on average, and at most by 0.18 eV (43%), for Cu in InP. That leaves out five in which VASP ended in another spin state, and those in which it gave no value. In 58 tests of r²SCAN, PBEsol and RPBE on small cells, these settings gave forces within 0.5% of those at 600 eV with the default cores.", "doubts": ["Some of these results are doubtful; see the notes after them."], "charge": {"at_the_core": 0, "in_the_perfect_crystal": 2}, "binding_energy_eV": {"r²SCAN": 1.44, "HSE06": 1.31, "dielectric-dependent r²SCAN hybrid": 1.39}, "agreement": "All find attraction. They span 0.13 eV, or 9% of their mean size.", "by_charge": {"+2": {"r²SCAN at the core": "3 As + 3 Ga at 2.51–2.99 Å, 0.0 μB, and metastable, as freeing carriers to a band gains 0.22 eV", "r²SCAN in the perfect crystal": "4 As + 6 Ga at 2.51–2.94 Å, 0.0 μB"}, "+1": {"r²SCAN at the core": "4 As + 6 Ga at 2.58–3.15 Å, 1.0 μB, and metastable, as freeing carriers to a band gains 0.71 eV", "r²SCAN in the perfect crystal": "4 As + 6 Ga at 2.52–2.93 Å, 1.0 μB"}, "0": {"r²SCAN at the core": "2 As + 2 Ga at 2.35–2.66 Å, 0.0 μB", "r²SCAN in the perfect crystal": "4 As + 1 Ga at 2.34–2.58 Å, 0.0 μB", "binding_eV": {"r²SCAN": 1.58, "HSE06": 1.52}}, "−1": {"r²SCAN at the core": "4 As at 2.46–2.56 Å, 1.0 μB", "r²SCAN in the perfect crystal": "not calculated"}, "−2": {"r²SCAN at the core": "4 As at 2.46–2.56 Å, 0.0 μB", "r²SCAN in the perfect crystal": "leaves electrons in a band"}}, "charge_levels": {"about": "Transitions between the charges that count, in eV above the perfect crystal's valence edge, so with no shallow, hydrogen-like ones. HSE06 has only the charges that r²SCAN makes stable in or near its gap, at the core or in the crystal. The core's are given only within the window in which the clean core stays neutral, as judged by the clean array's bands and by opening or forming a bond to trap two carriers, with like trials of one.", "r²SCAN": {"crystal's_gap": 0.96, "in_the_perfect_crystal": {"+2/0": 0.55}, "window": [0.16, 0.72], "at_the_core": {"0/−2": 0.55}, "binding_eV_with_the_Fermi_level_at_the_window's_ends": [0.8, 1.92]}, "HSE06": {"crystal's_gap": 1.36, "in_the_perfect_crystal": {"+2/0": 0.78}, "window": [0.17, 1.08], "at_the_core": {"0/−2": 0.77}, "binding_eV_with_the_Fermi_level_at_the_window's_ends": [0.29, 2.13]}}, "by_place": {"about": "r²SCAN's binding at each unlike place that it relaxed, with the charge +2 there and in the perfect crystal. It leaves out 3 where the defect didn't hold that charge or the other dislocation changed, which may be lower.", "columns": ["x from the core's middle (Å)", "y", "the clean site's volume (% over the crystal's)", "nearest atoms", "binding (eV)"], "rows": [[0.1, 0.8, 4.3, "3 As + 3 Ga at 2.51–2.99 Å", 0.26], [-2.5, -4.4, 7.7, "4 As + 5 Ga at 2.50–3.09 Å", 0.1], [2.8, 5.6, -4.8, "4 As + 6 Ga at 2.47–2.97 Å", 0.08]]}, "structures_in_r²SCAN": {"about": "Of the main states. Atoms are given in Å from the guest, with z along the line, and at the core y normal to {111}. The crystal's nearest neighbours are 2.45 Å apart. An interstitial's clean site is the six nearest atoms of the clean cell. A Löwdin charge depends on its basis, and suits only a comparison of the two places.", "clean_core": {"period_ang": 4.01, "in_8.02_ang_of_line": {"rings_of_3_4_5_or_7_atoms": {"5": 2, "7": 6}, "atoms_without_their_four_usual_neighbours": {"Ga bonded to 2 As and 1 Ga": 2, "Ga bonded to 3 As and 1 Ga": 2}}, "shortest_and_longest_bonds_ang": {"Ga–As": [2.38, 2.65], "Ga–Ga": [2.42, 2.42]}, "least_and_greatest_bond_angle_deg": [93, 143]}, "at_the_core": {"ang_from_the_core's_middle": 1.0, "side": "the extra half-plane's (compressed)", "clean_site's_Voronoi_volume_percent_over_the_crystal's": 0.6, "electron's_potential_energy_at_the_clean_site_over_the_far_atoms'_eV": -0.05, "nearest_atoms": "2 As + 2 Ga at 2.35–2.66 Å", "host_atoms_that_moved_over_0.3_bonds": 2, "Lowdin_charge_e": 1.24, "moment_added_to_the_cell_muB": 0.0, "atoms": ["Zn 0.00 0.00 0.00", "As -1.94 -1.27 -0.36", "As -0.28 2.18 -0.98", "Ga 2.43 -0.12 0.73", "Ga 0.33 -0.10 2.63", "Ga -1.42 3.05 1.00", "Ga -3.19 -0.37 1.53", "As 3.14 -1.20 -1.40", "As -0.35 2.24 3.02", "As 2.94 2.25 0.84", "Ga 1.91 3.09 -1.16", "Ga -1.31 -3.66 -0.02", "Ga -3.19 -0.41 -2.39", "Ga 2.29 -0.16 -3.42", "Ga 0.00 0.03 -4.13", "As -1.86 -1.22 3.69", "As -3.60 2.05 1.28"]}, "in_the_perfect_crystal": {"nearest_atoms": "4 As + 6 Ga at 2.51–2.94 Å", "host_atoms_that_moved_over_0.3_bonds": 0, "Lowdin_charge_e": 1.4, "moment_added_to_the_cell_muB": 0.0, "charge_correction_eV": 0.21, "atoms": ["Zn 0.00 0.00 0.00", "As 2.36 0.84 0.00", "As -1.19 0.84 -2.05", "As 0.00 -2.51 0.00", "As -1.19 0.83 2.05", "Ga 1.19 1.70 -2.07", "Ga 2.40 -1.70 0.00", "Ga 1.19 1.70 2.08", "Ga -1.21 -1.70 -2.07", "Ga -1.21 -1.70 2.08", "Ga -2.41 1.69 0.00"]}}, "notes_on_the_results": {"doubts": ["Atoms over two bonds from the defect moved by up to 1.4 Å, so the core has shifted or been rebuilt, and the value holds for one defect in each 16 Å of line."]}, "run_times": ["r²SCAN relaxation of the host alone in the dipole's cell, with a search for lower electronic states, in our DFT code (576 atoms): 45 s on one H200.", "a search of a defect's sites and shapes, with the learned potential PET-MAD, 2 runs (576 atoms): 320 to 344 s each on 16 vCPUs (Intel Xeon).", "r²SCAN relaxation of the defect in the dipole's cell, with a search for lower electronic states, in our DFT code, 37 runs (577 atoms): 50 to 157 s each on one H100.", "relaxations with a learned potential, and not DFT, 15 runs (577 atoms): 4 to 29 s each on one shared H100.", "r²SCAN relaxation of the host after the guest has left, in the dipole's cell, with a search for lower electronic states, in our DFT code, 4 runs (576 atoms): 54 to 234 s each on one H100.", "HSE06 single point of the defect in the dipole's cell, with a search for lower electronic states, in our DFT code, 4 runs (577 atoms): 102 to 105 s each on one H100.", "HSE06 single point of the host alone in the dipole's cell, with a search for lower electronic states, in our DFT code (576 atoms): 92 s on one H200.", "r²SCAN relaxation of carriers that the clean core traps, in the dipole's cell, with a search for lower electronic states, in our DFT code, 5 runs (576 atoms): 67 to 129 s each on one H100.", "r²SCAN relaxation of carriers that the clean core traps, in the dipole's cell, with a search for lower electronic states, in our DFT code (576 atoms): 73 s on one H200.", "dielectric-dependent r²SCAN hybrid single point of the defect in the dipole's cell, with a search for lower electronic states, in our DFT code (577 atoms): 132 s on one H100.", "dielectric-dependent r²SCAN hybrid single point of the host alone in the dipole's cell, with a search for lower electronic states, in our DFT code (576 atoms): 111 s on one H200.", "r²SCAN relaxation of the host alone in the perfect supercell, with a search for lower electronic states, in our DFT code (576 atoms): 41 s on one H100.", "r²SCAN relaxation of the defect in the perfect supercell, with a search for lower electronic states, in our DFT code, 11 runs (577 atoms): 45 to 229 s each on one H100.", "HSE06 single point of the defect in the perfect supercell, with a search for lower electronic states, in our DFT code, 2 runs (577 atoms): 98 to 100 s each on one H100.", "HSE06 single point of the host alone in the perfect supercell, with a search for lower electronic states, in our DFT code (576 atoms): 87 s on one H200.", "dielectric-dependent r²SCAN hybrid single point of the defect in the perfect supercell, with a search for lower electronic states, in our DFT code (577 atoms): 128 s on one H100.", "dielectric-dependent r²SCAN hybrid single point of the host alone in the perfect supercell, with a search for lower electronic states, in our DFT code (576 atoms): 114 s on one H200."]}